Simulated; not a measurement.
{"formula": "PaPd6In", "space_group": "P4/mmm", "property": "optical response and colour of a metal", "method": {"name": "r²SCAN", "program": "dft", "known_error": "In our tests on 21 metals, its reflectance near 633 nm missed the measured one by 4 percentage points in the median, but by 19 to 28 in copper, TiN and AuAl₂, and in an earlier test by 38 in VN."}, "notes": ["The spectrum is that of independent particles, without local fields or spin–orbit coupling. The free electrons' damping isn't calculated, but taken as 0.1 eV. The transitions between bands are smeared by 0.1 eV, and their lifetimes, which would smooth peaks and dips, are left out.", "A reflectance is a flat surface's at normal incidence, and the colour is that of its mirror reflection in daylight. They and ε are means over polarisations. The film is free-standing and has that mean ε, and the sunlight is AM1.5G. The sphere is far smaller than the wavelength, and a value for a range is a mean over photon energy.", "Correlation, which makes the electrons of a narrow f band heavier, is left out, so the real plasma energies are probably lower. r²SCAN misplaces the f levels of Pa, so the transitions from or to them are unreliable.", "The lowest plasmon is taken as the first energy at which ε₁ rises through zero with an ε₂ under 2, or under 5 if that zero is sharp. The strongest peak of energy loss can lie far higher. Over 8 eV ε₁ often grazes zero, so the plasmon can be many eV wide, and another zero could have counted. Its energy hasn't been tested against measurement.", "The remaining notes are on the crystal's structure and ground state.", "Few compounds of Pa have been made, so a missing competing phase is likelier than usual.", "DFT can miss strong correlation in the 5f bands of protactinium, so the real states at the Fermi level may be quite different."], "values": {"unscreened_plasma_energy_of_free_electrons_eV": 2.11, "least_unscreened_plasma_energy_over_polarisations_eV": 1.44, "polarisation_of_plasmon_and_onset": "across c", "lowest_plasmon_eV": 10.4, "interband_onset_eV": null, "reflectance_percent": {"450 nm": 56, "550 nm": 58, "633 nm": 57, "650 nm": 57}, "permittivity_at_633_nm": {"ε1": 10, "ε2": 32}, "interband_ε2": {"0.5 eV": 22, "0.75 eV": 30, "1 eV": 24, "1.25 eV": 26, "1.5 eV": 34, "2 eV": 32, "3 eV": 18, "5 eV": 10}, "colour_CIELAB": {"L*": 81, "a*": -1, "b*": 2, "C*": 2}, "sunlight_absorbed_by_an_opaque_piece_percent": 44, "daylight_through_a_10_nm_film_percent": 15, "width_of_hyperbolic_range_eV": 0.0, "absorption_of_a_small_sphere_in_water_um2_per_um3": {"400 to 700 nm": 10, "700 to 1350 nm": 2.7}, "mean_interband_ε2_from_800_to_2500_nm": 28}, "structure": {"cell": {"a": 4.078, "c": 8.043}, "sites": [["Pa", "1a", 0, 0, 0], ["Pd", "1c", 0.5, 0.5, 0], ["Pd", "1d", 0.5, 0.5, 0.5], ["Pd", "4i", 0, 0.5, 0.2471], ["In", "1b", 0, 0, 0.5]], "relaxed_in": "r²SCAN", "starting_structure": "a calculated one from the Alexandria database"}, "ground_state": {"method": "r²SCAN", "program": "dft", "energy_above_hull_meV_per_atom": 0, "magnetic_order": "none"}, "notes_on_the_results": {"notes": ["The free electrons' plasma energy is 2.11 eV (2.4 across c and 1.4 along c). The plasmon is given for light polarised across c, where the crystal conducts best. That polarisation's ε₁ first rises through zero at 0.31 eV, but with an ε₂ of 33 that is too damped to count as a plasmon. The lowest zero that is sharp, or has little loss, is the plasmon at 10.40 eV.", "Up to 8 eV, the mean ε₂ of the transitions between bands has local peaks of 31 at 0.7 eV and 34 at 1.6 eV. For light polarised across c, the ε₂ of the transitions between bands is already over 1 at 0.3 eV, the lowest energy that is looked at, so no onset is given. A clear window, in which it stays under 1 just above the plasmon, is looked for only where the plasmon lies under 5 eV.", "At 633 nm, depending on the polarisation, it reflects 58% across c and 56% along c, a contrast of 3 points by the unrounded values.", "The absorption of a small sphere of it in water has no strong, clear peak between 0.5 and 5 eV, but rises to 52 μm² per μm³ by 5 eV. The sphere's plasmon needs ε₁ near −3.5 and a small ε₂.", "From 2.26 eV to 2.53 eV, ε₁ is negative for one polarisation and positive for another. But to count as hyperbolic it has to be larger in size than ε₂ in both, and no such range is 0.05 eV wide. Within that stretch it comes nearest at 2.36 eV, where ε is −0.81 + 25i across c and 10 + 31i along c."]}, "run_times": {"this_property": ["r²SCAN single point with independent-particle optics (8 atoms, 432 k-points, 152 bands, k·p interpolation between the k-points): 2.9 min on 4 vCPUs (Intel Xeon)."]}}